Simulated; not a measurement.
{"formula": "C8H9CuN5O3S", "space_group": "P-1", "property": "magnetic ground state among collinear orders", "method": {"name": "r²SCAN+rVV10", "program": "dft", "known_error": "On insulators without a U in our tests, it told rightly whether a magnet has a net moment or is an antiferromagnet in 124 of 135, missed measured ordered moments by 0.4 μB on average, and gave an order to 9 of 22 that really have none. Its competing phases and elements may have used any of our builds. Put on one zero, their energies agreed within 0.13 meV per atom in nine of ten, but about one magnetic run in fifty ended in another state."}, "notes": ["The moments are spins alone, and a site's is that within a sphere whose radius is about 0.4 of its atom's shortest bond.", "A label such as O1 counts that element's sites, in the structure's order.", "Without a U, the gap in r²SCAN+rVV10 of a compound with moments on an open d shell can be several times too narrow."], "caution": "Some of these results are doubtful; see the notes after them.", "values": {"magnetic_order": "ferromagnetic", "kind_of_order_is_decided_in_this_method": false, "net_moment_μB_per_formula_unit": 1.0, "magnetisation_T": 0.043, "site_moments_μB": {"Cu": 0.57, "O1": 0.05, "N2": 0.07, "N3": 0.05, "S": 0.06}, "list_of_orders": [{"order": "spins opposed in none of the Cu–Cu pairs at 3.33 Å, all at 5.40 Å, none at 7.15 Å and none at 7.93 Å", "energy_meV_per_magnetic_atom": -0.4}, {"order": "spins opposed in none of the Cu–Cu pairs at 3.33 Å, all at 5.40 Å, none at 7.15 Å and all at 7.93 Å", "energy_meV_per_magnetic_atom": -0.3}, {"order": "spins opposed in none of the Cu–Cu pairs at 3.33 Å, none at 5.40 Å, all at 7.15 Å and all at 7.93 Å", "energy_meV_per_magnetic_atom": -0.2}, {"order": "spins opposed in none of the Cu–Cu pairs at 3.33 Å, none at 5.40 Å, all at 7.15 Å and none at 7.93 Å", "energy_meV_per_magnetic_atom": -0.2}, {"order": "parallel spins", "energy_meV_per_magnetic_atom": 0}, {"order": "spins opposed in all of the Cu–Cu pairs at 3.33 Å, all at 5.40 Å, none at 7.15 Å and all at 7.93 Å", "energy_meV_per_magnetic_atom": 1.0}]}, "structure": {"cell": {"a": 7.417, "b": 8.26, "c": 9.583, "alpha": 74.9, "beta": 88.97, "gamma": 73.07}, "sites": [["Cu", "2i", 0.0151, 0.1577, 0.0734], ["C", "2i", 0.1549, 0.1851, 0.7779], ["C", "2i", 0.1834, 0.513, 0.0966], ["C", "2i", 0.1962, 0.2845, 0.5189], ["C", "2i", 0.2384, 0.6844, 0.7179], ["C", "2i", 0.2542, 0.5159, 0.9554], ["C", "2i", 0.3857, 0.5553, 0.6835], ["C", "2i", 0.3991, 0.3793, 0.9275], ["C", "2i", 0.466, 0.4001, 0.7898], ["O", "2i", 0.1174, 1.0011, 0.2685], ["O", "2i", 0.3611, 0.1028, 0.2452], ["O", "2i", 0.3457, 0.8967, 0.4348], ["N", "2i", 0.0181, 0.3347, 0.7663], ["N", "2i", 0.0566, 0.6548, 0.1076], ["N", "2i", 0.1739, 0.6649, 0.8498], ["N", "2i", 0.2458, 0.1607, 0.6606], ["N", "2i", 0.2788, 0.0006, 0.3173], ["H", "2i", 0.0615, 0.2845, 0.4743], ["H", "2i", 0.1717, 0.8072, 0.6383], ["H", "2i", 0.1819, 0.4176, 0.525], ["H", "2i", 0.2336, 0.399, 0.1884], ["H", "2i", 0.3081, 0.2452, 0.4488], ["H", "2i", 0.3582, 0.052, 0.6724], ["H", "2i", 0.4343, 0.5799, 0.5751], ["H", "2i", 0.4582, 0.2609, 1.0136], ["H", "2i", 0.4184, 0.7027, 0.2339], ["S", "2i", 0.2281, 0.0177, 0.9394]], "relaxed_in": "r²SCAN+rVV10", "starting_structure": "a measured one from the Crystallography Open Database"}, "ground_state": {"method": "r²SCAN+rVV10", "program": "dft", "energy_above_hull_meV_per_atom": 383}, "notes_on_the_results": {"notes": ["By their coarse meshes of k-points, the list's energies can be several meV off.", "Its volume ends 7% smaller than in the measured structure from which it began. The calculation leaves out thermal and zero-point expansion.", "The magnetic order is undecided, since the lowest states are too close to rank with confidence. One of them has opposed spins and no net moment, and the values are for another.", "No state is clearly lower than this one, of those found from 17 collinear starts. The list's distances and energies, per Cu, are from rougher runs with fewer k-points, on the structure relaxed from parallel spins. With the full k-points, and relaxed only where that promised a gain, the best other state lies 0.4 meV per Cu lower. That is so slight that parallel spins are shown by convention. The gap depends on the order: in r²SCAN+rVV10 and on the same k-points, another state, with opposed spins and no net moment, has a gap that is 0.08 eV wider. The list leaves out further states, from −0.1 up."]}}